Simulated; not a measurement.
{"formula": "Ba3MgRuIrO9", "space_group": "P-3m1", "property": "a calculation that gave no result", "of": {"calculation": "a core-hole calculation", "settings": {"element": "O", "functional": "hse06"}}, "method": {"name": "a core-hole calculation in HSE06, for the crystal as relaxed in r²SCAN", "program": "dft"}, "notes": ["The remaining notes are on the crystal's structure and ground state.", "With spin–orbit coupling a gap in r²SCAN is usually too narrow, so it needn't be nearer the real one than the gap without.", "The magnetic orders were compared without spin–orbit coupling, which is strong on Ru and Ir, and can change which is lowest.", "r²SCAN can choose the wrong magnetic order, or give one to a crystal that really has none."], "caution": "The crystal's structure or ground state is in some doubt; see the notes after the results.", "structure": {"cell": {"a": 5.773, "c": 14.212}, "sites": [["Ba", "2c", 0, 0, 0.2488], ["Ba", "2d", "1/3", "2/3", 0.0883], ["Ba", "2d", "1/3", "2/3", 0.41], ["Mg", "1a", 0, 0, 0], ["Mg", "1b", 0, 0, 0.5], ["Ru", "2d", "1/3", "2/3", 0.6531], ["Ir", "2d", "1/3", "2/3", 0.8448], ["O", "6i", 0.1717, 0.8283, 0.583], ["O", "6i", 0.1709, 0.8291, 0.9181], ["O", "6i", 0.484, 0.516, 0.7498]], "relaxed_in": "r²SCAN", "starting_structure": "a calculated one from the Materials Project"}, "ground_state": {"method": "r²SCAN", "program": "dft", "energy_above_hull_meV_per_atom": 3, "magnetic_order": "antiferromagnetic"}, "notes_on_the_results": {"notes": ["The supercell needed more memory than a run is given here.", "The remaining notes are on the crystal's structure and ground state.", "In its magnetic order, a distortion strains the crystal by up to 0.4% and shifts atoms by up to 0.02 Å, which is averaged out in the structure that is given.", "Without a U, the gap in r²SCAN of a compound with moments on an open d shell can be several times too narrow."]}, "run_times": {"this_calculation": ["HSE06 single point (60 atoms, 12 k-points, spin-polarised): 3.2 min on 16 vCPUs (AMD EPYC).", "PBEsol+U DFPT permittivity and Born charges with their ground state (60 atoms, 36 k-points, further k-points of its own for the field's response, spin-polarised): 15 min on 16 vCPUs (AMD EPYC).", "pydefect, image-charge correction: 3 s on 4 vCPUs (AMD EPYC).", "HSE06 ΔSCF core-level binding energy from a ground state and a core-hole run, out of memory (120 atoms, 6 k-points, spin-polarised): 71 s on 32 vCPUs (Intel Xeon).", "Together these used 5.5 vCPU-hours."]}}